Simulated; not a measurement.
{"material": "amorphous Zr₀.₈Ti₀.₂O₂ on GaN", "family": "amorphous insulators on GaN and silicon carbide", "design": {"channel": "GaN", "host": "Zr", "guest": "Ti", "share": 0.2, "nitrogen": 0}, "what": "one periodic stack of amorphous Zr₀.₈Ti₀.₂O₂ and GaN(0001), with two interfaces", "formula": "Ga120Ti7Zr28H18N120O79", "method": "Quenched from the melt with the learned potential PET-MAD, and partly relaxed in r²SCAN with the channel's inner planes held. The barriers use this stack's line-up, HSE06 edges for the channel, and dielectric-dependent PBE0 edges for the vibrating glass. The channel is two mirrored halves, whose backs are capped with hydrogen and face each other across a gap.", "check_against_measurements": {"summary": "Barriers for holes were compared with 18 photoemission values from three groups, mostly of simple oxides on GaN. A change of insulator within one group's values was 0.63 eV off, against 1.03 eV for predicting no change, but among the metal oxides alone it was hardly better than predicting no change. Barriers for electrons failed the same check (1.6 eV off, no better than no change), and oxynitrides, the interface's own dipole and the other properties are unchecked.", "properties": {"barrier for holes": {"bar": "missed, with an error in a change of 0.63 eV, where 0.5 was allowed and predicting no change gives 1.03", "least_change_taken_as_resolved": "0.65 eV"}}, "failed": {"barrier for electrons": "an error in a change of 1.63 eV, against a bar of 0.50 and 1.60 for predicting no change"}}, "known_limit": "Against 12 measured cases on GaN and SiC, ten of this method's conduction edges were within about 0.8 eV, as often high as low. MgO's was about 3 eV too low, and that of an oxide of Al and Ti 1.5 eV too high. So a change in the barrier for electrons between insulators was no better than predicting none.", "caveats": ["By our own rule, a cell is partly crystallised if its cations' strongest Bragg peak is over half a perfect crystal's. Glassy ones have 0.15 to 0.4 of it, and some lie between.", "The hybrid's gaps of these glasses can miss those of real films by about 2 eV either way. Silica's is 9.9 eV against a measured 8.9 (Afanas'ev and Stesmans, 2000), and MgO's barriers on GaN are 2.3 eV for holes and 0.1 for electrons, against a measured 1.2 and 2.8 (Supardan and colleagues, 2019)."], "against_photoemission": "This very pair wasn't compared. In the check's ZrO₂ on GaN, the insulator's conduction edge over the channel's valence edge is 0.32 eV below one group's measured value, and the barrier for holes is 0.75 eV above one group's measured value. This design may miss by another amount.", "quench_ps": 14.1, "partly_crystallised": false, "strongest_bragg_peak_of_the_cations": 0.429, "barriers_ev": {"electrons": 1.111, "holes": 1.016}, "r2scan_gap_at_one_k_point_ev": 2.427, "largest_force_left_ev_angstrom": 0.189, "structure_from_learned_potential": {"lattice_angstrom": [[9.567, 5.524, 0.0], [-9.567, 5.524, 0.0], [0.0, 0.0, 44.23]], "sites_fractional": [["Ga", 0.0002, 0.4993, 0.6358], ["Ga", 0.1702, 0.8355, 0.635], ["Ga", 0.9975, 0.9966, 0.6326], ["Ga", 0.1669, 0.3301, 0.636], ["Ga", 0.3296, 0.6604, 0.6363], ["Ga", 0.3358, 0.1643, 0.6325], ["Ga", 0.5007, 0.4967, 0.6334], ["Ga", 0.6659, 0.8305, 0.6337], ["Ga", 0.504, 0.0006, 0.6315], ["Ga", 0.6689, 0.3341, 0.6341], ["Ga", 0.8335, 0.667, 0.6369], ["Ga", 0.834, 0.1633, 0.6364], ["N", 0.1666, 0.6667, 0.621], ["N", 0.3353, 0.9979, 0.6187], ["N", 0.1675, 0.1643, 0.62], ["N", 0.3327, 0.496, 0.6204], ["N", 0.4968, 0.8275, 0.6202], ["N", 0.5018, 0.3316, 0.6187], ["N", 0.6681, 0.6653, 0.6203], ["N", 0.8308, 0.997, 0.6192], ["N", 0.672, 0.1692, 0.6198], ["N", 0.8345, 0.5025, 0.6205], ["N", 0.0002, 0.8298, 0.6204], ["N", 0.0003, 0.3315, 0.6212], ["Ga", 0.1666, 0.6666, 0.5765], ["Ga", 0.333, 0.9994, 0.5751], ["Ga", 0.1669, 0.167, 0.5757], ["Ga", 0.3329, 0.4993, 0.5762], ["Ga", 0.499, 0.8314, 0.5758], ["Ga", 0.5007, 0.3333, 0.5752], ["Ga", 0.6676, 0.6665, 0.576], ["Ga", 0.8327, 1.0, 0.5755], ["Ga", 0.6684, 0.1679, 0.5757], ["Ga", 0.8338, 0.501, 0.5763], ["Ga", 0.9998, 0.8321, 0.5761], ["Ga", 0.9999, 0.333, 0.5767], ["N", 0.0, 0.5, 0.5612], ["N", 0.1667, 0.8333, 0.5612], ["N", 0.0, 0.0, 0.5612], ["N", 0.1667, 0.3333, 0.5612], ["N", 0.3333, 0.6667, 0.5612], ["N", 0.3333, 0.1667, 0.5612], ["N", 0.5, 0.5, 0.5612], ["N", 0.6667, 0.8333, 0.5612], ["N", 0.5, 0.0, 0.5612], ["N", 0.6667, 0.3333, 0.5612], ["N", 0.8333, 0.6667, 0.5612], ["N", 0.8333, 0.1667, 0.5612], ["Ga", 0.0, 0.5, 0.5169], ["Ga", 0.1667, 0.8333, 0.5169], ["Ga", 0.0, 0.0, 0.5169], ["Ga", 0.1667, 0.3333, 0.5169], ["Ga", 0.3333, 0.6667, 0.5169], ["Ga", 0.3333, 0.1667, 0.5169], ["Ga", 0.5, 0.5, 0.5169], ["Ga", 0.6667, 0.8333, 0.5169], ["Ga", 0.5, 0.0, 0.5169], ["Ga", 0.6667, 0.3333, 0.5169], ["Ga", 0.8333, 0.6667, 0.5169], ["Ga", 0.8333, 0.1667, 0.5169], ["N", 0.1667, 0.6667, 0.5024], ["N", 0.3333, 1.0, 0.5024], ["N", 0.1667, 0.1667, 0.5024], ["N", 0.3333, 0.5, 0.5024], ["N", 0.5, 0.8333, 0.5024], ["N", 0.5, 0.3333, 0.5024], ["N", 0.6667, 0.6667, 0.5024], ["N", 0.8333, 1.0, 0.5024], ["N", 0.6667, 0.1667, 0.5024], ["N", 0.8333, 0.5, 0.5024], ["N", 0.0, 0.8333, 0.5024], ["N", 1.0, 0.3333, 0.5024], ["Ga", 0.1667, 0.6667, 0.4582], ["Ga", 0.3333, 1.0, 0.4582], ["Ga", 0.1667, 0.1667, 0.4582], ["Ga", 0.3333, 0.5, 0.4582], ["Ga", 0.5, 0.8333, 0.4582], ["Ga", 0.5, 0.3333, 0.4582], ["Ga", 0.6667, 0.6667, 0.4582], ["Ga", 0.8333, 1.0, 0.4582], ["Ga", 0.6667, 0.1667, 0.4582], ["Ga", 0.8333, 0.5, 0.4582], ["Ga", 0.0, 0.8333, 0.4582], ["Ga", 1.0, 0.3333, 0.4582], ["N", 0.0, 0.5, 0.4437], ["N", 0.1667, 0.8333, 0.4437], ["N", 0.0, 0.0, 0.4437], ["N", 0.1667, 0.3333, 0.4437], ["N", 0.3333, 0.6667, 0.4437], ["N", 0.3333, 0.1667, 0.4437], ["N", 0.5, 0.5, 0.4437], ["N", 0.6667, 0.8333, 0.4437], ["N", 0.5, 0.0, 0.4437], ["N", 0.6667, 0.3333, 0.4437], ["N", 0.8333, 0.6667, 0.4437], ["N", 0.8333, 0.1667, 0.4437], ["Ga", 0.0, 0.5, 0.3995], ["Ga", 0.1667, 0.8333, 0.3995], ["Ga", 0.0, 0.0, 0.3995], ["Ga", 0.1667, 0.3333, 0.3995], ["Ga", 0.3333, 0.6667, 0.3995], ["Ga", 0.3333, 0.1667, 0.3995], ["Ga", 0.5, 0.5, 0.3995], ["Ga", 0.6667, 0.8333, 0.3995], ["Ga", 0.5, 0.0, 0.3995], ["Ga", 0.6667, 0.3333, 0.3995], ["Ga", 0.8333, 0.6667, 0.3995], ["Ga", 0.8333, 0.1667, 0.3995], ["N", 0.1667, 0.6667, 0.385], ["N", 0.3333, 1.0, 0.385], ["N", 0.1667, 0.1667, 0.385], ["N", 0.3333, 0.5, 0.385], ["N", 0.5, 0.8333, 0.385], ["N", 0.5, 0.3333, 0.385], ["N", 0.6667, 0.6667, 0.385], ["N", 0.8333, 1.0, 0.385], ["N", 0.6667, 0.1667, 0.385], ["N", 0.8333, 0.5, 0.385], ["N", 0.0, 0.8333, 0.385], ["N", 1.0, 0.3333, 0.385], ["H", 0.3333, 1.0, 0.3619], ["H", 0.1667, 0.1667, 0.3619], ["H", 0.3333, 0.5, 0.3619], ["H", 0.5, 0.8333, 0.3619], ["H", 0.6667, 0.6667, 0.3619], ["H", 0.6667, 0.1667, 0.3619], ["H", 0.8333, 0.5, 0.3619], ["H", 0.0, 0.8333, 0.3619], ["H", 1.0, 0.3333, 0.3619], ["Ga", 0.0, 0.4967, 0.9983], ["Ga", 0.1673, 0.8348, 0.0038], ["Ga", 0.0027, 0.0004, 0.9997], ["Ga", 0.1666, 0.3308, 0.9975], ["Ga", 0.3341, 0.6638, 0.0001], ["Ga", 0.338, 0.1685, 0.0004], ["Ga", 0.5018, 0.5056, 0.9979], ["Ga", 0.6737, 0.8383, 0.0004], ["Ga", 0.5006, 0.9987, 0.9993], ["Ga", 0.6667, 0.3346, 0.9982], ["Ga", 0.833, 0.6656, 0.0027], ["Ga", 0.8383, 0.1692, 0.0038], ["N", 0.1669, 0.6648, 0.0141], ["N", 0.3365, 0.0014, 0.0153], ["N", 0.1684, 0.167, 0.0138], ["N", 0.3328, 0.4975, 0.0134], ["N", 0.5022, 0.8318, 0.0138], ["N", 0.5029, 0.3395, 0.0135], ["N", 0.6665, 0.6677, 0.0145], ["N", 0.838, 0.9999, 0.016], ["N", 0.6659, 0.1671, 0.0135], ["N", 0.8345, 0.4982, 0.0139], ["N", 1.0, 0.834, 0.0156], ["N", 0.0076, 0.3381, 0.0152], ["Ga", 0.1664, 0.6652, 0.0586], ["Ga", 0.3345, 0.001, 0.0591], ["Ga", 0.1666, 0.1671, 0.0581], ["Ga", 0.3331, 0.4989, 0.058], ["Ga", 0.5004, 0.8331, 0.0583], ["Ga", 0.5008, 0.3349, 0.058], ["Ga", 0.6657, 0.6664, 0.0587], ["Ga", 0.8341, 0.9993, 0.0594], ["Ga", 0.666, 0.1669, 0.0583], ["Ga", 0.8337, 0.4989, 0.0583], ["Ga", 0.9998, 0.8341, 0.0595], ["Ga", 0.0026, 0.3351, 0.0588], ["N", 0.0, 0.5, 0.0732], ["N", 0.1667, 0.8333, 0.0732], ["N", 0.0, 0.0, 0.0732], ["N", 0.1667, 0.3333, 0.0732], ["N", 0.3333, 0.6667, 0.0732], ["N", 0.3333, 0.1667, 0.0732], ["N", 0.5, 0.5, 0.0732], ["N", 0.6667, 0.8333, 0.0732], ["N", 0.5, 0.0, 0.0732], ["N", 0.6667, 0.3333, 0.0732], ["N", 0.8333, 0.6667, 0.0732], ["N", 0.8333, 0.1667, 0.0732], ["Ga", 0.0, 0.5, 0.1174], ["Ga", 0.1667, 0.8333, 0.1174], ["Ga", 0.0, 0.0, 0.1174], ["Ga", 0.1667, 0.3333, 0.1174], ["Ga", 0.3333, 0.6667, 0.1174], ["Ga", 0.3333, 0.1667, 0.1174], ["Ga", 0.5, 0.5, 0.1174], ["Ga", 0.6667, 0.8333, 0.1174], ["Ga", 0.5, 0.0, 0.1174], ["Ga", 0.6667, 0.3333, 0.1174], ["Ga", 0.8333, 0.6667, 0.1174], ["Ga", 0.8333, 0.1667, 0.1174], ["N", 0.1667, 0.6667, 0.1319], ["N", 0.3333, 1.0, 0.1319], ["N", 0.1667, 0.1667, 0.1319], ["N", 0.3333, 0.5, 0.1319], ["N", 0.5, 0.8333, 0.1319], ["N", 0.5, 0.3333, 0.1319], ["N", 0.6667, 0.6667, 0.1319], ["N", 0.8333, 1.0, 0.1319], ["N", 0.6667, 0.1667, 0.1319], ["N", 0.8333, 0.5, 0.1319], ["N", 0.0, 0.8333, 0.1319], ["N", 1.0, 0.3333, 0.1319], ["Ga", 0.1667, 0.6667, 0.1762], ["Ga", 0.3333, 1.0, 0.1762], ["Ga", 0.1667, 0.1667, 0.1762], ["Ga", 0.3333, 0.5, 0.1762], ["Ga", 0.5, 0.8333, 0.1762], ["Ga", 0.5, 0.3333, 0.1762], ["Ga", 0.6667, 0.6667, 0.1762], ["Ga", 0.8333, 1.0, 0.1762], ["Ga", 0.6667, 0.1667, 0.1762], ["Ga", 0.8333, 0.5, 0.1762], ["Ga", 0.0, 0.8333, 0.1762], ["Ga", 1.0, 0.3333, 0.1762], ["N", 0.0, 0.5, 0.1906], ["N", 0.1667, 0.8333, 0.1906], ["N", 0.0, 0.0, 0.1906], ["N", 0.1667, 0.3333, 0.1906], ["N", 0.3333, 0.6667, 0.1906], ["N", 0.3333, 0.1667, 0.1906], ["N", 0.5, 0.5, 0.1906], ["N", 0.6667, 0.8333, 0.1906], ["N", 0.5, 0.0, 0.1906], ["N", 0.6667, 0.3333, 0.1906], ["N", 0.8333, 0.6667, 0.1906], ["N", 0.8333, 0.1667, 0.1906], ["Ga", 0.0, 0.5, 0.2349], ["Ga", 0.1667, 0.8333, 0.2349], ["Ga", 0.0, 0.0, 0.2349], ["Ga", 0.1667, 0.3333, 0.2349], ["Ga", 0.3333, 0.6667, 0.2349], ["Ga", 0.3333, 0.1667, 0.2349], ["Ga", 0.5, 0.5, 0.2349], ["Ga", 0.6667, 0.8333, 0.2349], ["Ga", 0.5, 0.0, 0.2349], ["Ga", 0.6667, 0.3333, 0.2349], ["Ga", 0.8333, 0.6667, 0.2349], ["Ga", 0.8333, 0.1667, 0.2349], ["N", 0.1667, 0.6667, 0.2493], ["N", 0.3333, 1.0, 0.2493], ["N", 0.1667, 0.1667, 0.2493], ["N", 0.3333, 0.5, 0.2493], ["N", 0.5, 0.8333, 0.2493], ["N", 0.5, 0.3333, 0.2493], ["N", 0.6667, 0.6667, 0.2493], ["N", 0.8333, 1.0, 0.2493], ["N", 0.6667, 0.1667, 0.2493], ["N", 0.8333, 0.5, 0.2493], ["N", 0.0, 0.8333, 0.2493], ["N", 1.0, 0.3333, 0.2493], ["H", 0.3333, 1.0, 0.2724], ["H", 0.1667, 0.1667, 0.2724], ["H", 0.3333, 0.5, 0.2724], ["H", 0.5, 0.8333, 0.2724], ["H", 0.6667, 0.6667, 0.2724], ["H", 0.6667, 0.1667, 0.2724], ["H", 0.8333, 0.5, 0.2724], ["H", 0.0, 0.8333, 0.2724], ["H", 1.0, 0.3333, 0.2724], ["O", 0.445, 0.5569, 0.7235], ["O", 0.1704, 0.5174, 0.9009], ["Zr", 0.9856, 0.2048, 0.8236], ["O", 0.0027, 0.6645, 0.914], ["Zr", 0.3104, 0.8174, 0.9386], ["O", 0.237, 0.9554, 0.7314], ["O", 0.807, 0.0432, 0.8501], ["Ti", 0.4779, 0.4562, 0.7556], ["O", 0.9792, 0.4953, 0.6768], ["O", 0.7502, 0.5189, 0.84], ["Zr", 0.581, 0.3431, 0.918], ["O", 0.4049, 0.0319, 0.7789], ["O", 0.3329, 0.8246, 0.8939], ["O", 0.1549, 0.3082, 0.6779], ["Zr", 0.6802, 0.6332, 0.8163], ["O", 0.9251, 0.0894, 0.7851], ["O", 0.645, 0.4832, 0.7236], ["O", 0.4383, 0.8998, 0.7229], ["O", 0.1947, 0.3302, 0.9548], ["Ti", 0.9339, 0.7112, 0.7671], ["Zr", 0.1261, 0.9368, 0.8195], ["O", 0.8819, 0.8139, 0.7958], ["O", 0.9224, 0.3133, 0.8529], ["O", 0.7115, 0.9097, 0.8996], ["Zr", 0.5477, 0.019, 0.8025], ["O", 0.9869, 0.5674, 0.8604], ["Zr", 0.3237, 0.5848, 0.8052], ["O", 0.0194, 0.9954, 0.9566], ["O", 0.1147, 0.8076, 0.7831], ["Zr", 0.8438, 0.4893, 0.7055], ["O", 0.7245, 0.7384, 0.8595], ["O", 0.154, 0.8265, 0.9612], ["O", 0.3662, 0.2932, 0.7287], ["O", 0.843, 0.2101, 0.9086], ["Zr", 0.8868, 0.2332, 0.7543], ["O", 0.6521, 0.341, 0.9569], ["Zr", 0.5818, 0.8115, 0.86], ["O", 0.3182, 0.1214, 0.8411], ["O", 0.2975, 0.6186, 0.6767], ["Zr", 0.1983, 0.6644, 0.8615], ["O", 0.6502, 0.8145, 0.6763], ["O", 0.4692, 0.3055, 0.7803], ["O", 0.988, 0.8195, 0.8547], ["Zr", 0.912, 0.9467, 0.8701], ["O", 0.5421, 0.1688, 0.8913], ["Ti", 0.3825, 0.0108, 0.6986], ["O", 0.8392, 0.054, 0.7283], ["Zr", 0.6492, 0.9645, 0.7034], ["O", 0.6824, 0.0458, 0.7718], ["Zr", 0.8802, 0.4385, 0.8226], ["O", 0.3992, 0.7957, 0.7906], ["Zr", 0.2855, 0.8095, 0.7557], ["O", 0.381, 0.6686, 0.8482], ["O", 0.1905, 0.8794, 0.6765], ["O", 0.4887, 0.1637, 0.7221], ["Zr", 0.9599, 0.4299, 0.9149], ["O", 0.2307, 0.005, 0.9067], ["O", 0.3163, 0.6528, 0.9569], ["Ti", 0.9885, 0.7913, 0.9392], ["O", 0.5062, 0.5534, 0.9561], ["O", 0.9918, 0.6801, 0.7287], ["Zr", 0.8567, 0.0496, 0.9329], ["O", 0.8366, 0.6862, 0.9607], ["O", 0.5208, 0.0069, 0.6732], ["O", 0.2372, 0.8548, 0.8424], ["O", 0.0201, 0.0974, 0.9028], ["O", 0.8275, 0.1236, 0.6772], ["Zr", 0.6589, 0.711, 0.9267], ["Zr", 0.0371, 0.8792, 0.7053], ["O", 0.6683, 0.547, 0.9068], ["O", 0.6329, 0.8065, 0.813], ["O", 0.8766, 0.8103, 0.909], ["O", 0.193, 0.347, 0.8257], ["O", 0.3444, 0.1666, 0.9593], ["O", 0.4864, 0.6625, 0.9025], ["O", 0.0626, 0.3097, 0.7292], ["Zr", 0.3274, 0.4969, 0.9266], ["O", 0.5169, 0.4842, 0.6749], ["Ti", 0.3387, 0.1418, 0.7548], ["O", 0.2117, 0.1108, 0.7861], ["Ti", 0.0135, 0.1502, 0.701], ["O", 0.369, 0.3386, 0.9103], ["O", 0.9876, 0.9895, 0.6742], ["Zr", 0.7245, 0.172, 0.8689], ["O", 0.2248, 0.6134, 0.7449], ["O", 0.6294, 0.8157, 0.7337], ["O", 0.0887, 0.0695, 0.7238], ["O", 0.8345, 0.682, 0.6802], ["Ti", 0.5058, 0.3281, 0.6964], ["Zr", 0.3337, 0.2887, 0.8153], ["O", 0.8126, 0.3381, 0.7334], ["O", 0.8557, 0.5488, 0.7861], ["Zr", 0.6559, 0.6706, 0.7081], ["Zr", 0.2096, 0.1558, 0.9297], ["O", 0.9859, 0.4717, 0.9571], ["O", 0.1483, 0.5729, 0.819], ["O", 0.053, 0.0656, 0.8376], ["O", 0.8547, 0.802, 0.7368], ["O", 0.4693, 0.9633, 0.9583], ["O", 0.6727, 0.3523, 0.6764], ["O", 0.8793, 0.172, 0.9646], ["O", 0.777, 0.4022, 0.8953], ["O", 0.6863, 0.2276, 0.8256], ["Zr", 0.7738, 0.8987, 0.7693], ["Zr", 0.245, 0.4971, 0.7114], ["O", 0.6295, 0.6189, 0.7714], ["O", 0.5401, 0.9781, 0.8516], ["O", 0.4776, 0.4969, 0.8253], ["O", 0.7104, 0.8649, 0.9588], ["Zr", 0.358, 0.0128, 0.8738], ["Zr", 0.8478, 0.6259, 0.8789], ["O", 0.3771, 0.1681, 0.6734], ["O", 0.9446, 0.3336, 0.7941], ["O", 0.3271, 0.4411, 0.7761]]}, "structure_after_r2scan": {"lattice_angstrom": [[9.567, 5.524, 0.0], [-9.567, 5.524, 0.0], [0.0, 0.0, 44.23]], "sites_fractional": [["Ga", 0.0004, 0.4996, 0.6353], ["Ga", 0.1689, 0.8356, 0.635], ["Ga", 0.0009, 0.9992, 0.6324], ["Ga", 0.1658, 0.3296, 0.6344], ["Ga", 0.3309, 0.6615, 0.6346], ["Ga", 0.3366, 0.1654, 0.6328], ["Ga", 0.4998, 0.4957, 0.634], ["Ga", 0.6649, 0.8305, 0.6334], ["Ga", 0.5014, 0.9995, 0.6311], ["Ga", 0.6689, 0.3344, 0.6349], ["Ga", 0.8342, 0.6681, 0.6362], ["Ga", 0.8341, 0.163, 0.634], ["N", 0.1665, 0.6675, 0.6206], ["N", 0.3339, 0.9983, 0.6186], ["N", 0.1695, 0.1656, 0.6194], ["N", 0.333, 0.4953, 0.6198], ["N", 0.4978, 0.8291, 0.6195], ["N", 0.5027, 0.332, 0.619], ["N", 0.6673, 0.6648, 0.6204], ["N", 0.8321, 0.9959, 0.6189], ["N", 0.6704, 0.1687, 0.6199], ["N", 0.8343, 0.5024, 0.6205], ["N", 0.0003, 0.8313, 0.6202], ["N", 0.9997, 0.3322, 0.6202], ["Ga", 0.1665, 0.667, 0.5763], ["Ga", 0.3327, 0.9995, 0.5751], ["Ga", 0.1674, 0.1671, 0.5755], ["Ga", 0.3333, 0.4992, 0.5758], ["Ga", 0.4994, 0.832, 0.5755], ["Ga", 0.5008, 0.3334, 0.5755], ["Ga", 0.6673, 0.6663, 0.576], ["Ga", 0.8329, 0.9995, 0.5753], ["Ga", 0.6679, 0.168, 0.5756], ["Ga", 0.8335, 0.5007, 0.5763], ["Ga", 0.9998, 0.8323, 0.576], ["Ga", 0.0001, 0.3336, 0.576], ["N", 0.0, 0.5, 0.5612], ["N", 0.1667, 0.8333, 0.5612], ["N", 0.0, 0.0, 0.5612], ["N", 0.1667, 0.3333, 0.5612], ["N", 0.3333, 0.6667, 0.5612], ["N", 0.3333, 0.1667, 0.5612], ["N", 0.5, 0.5, 0.5612], ["N", 0.6667, 0.8333, 0.5612], ["N", 0.5, 0.0, 0.5612], ["N", 0.6667, 0.3333, 0.5612], ["N", 0.8333, 0.6667, 0.5612], ["N", 0.8333, 0.1667, 0.5612], ["Ga", 0.0, 0.5, 0.5169], ["Ga", 0.1667, 0.8333, 0.5169], ["Ga", 0.0, 0.0, 0.5169], ["Ga", 0.1667, 0.3333, 0.5169], ["Ga", 0.3333, 0.6667, 0.5169], ["Ga", 0.3333, 0.1667, 0.5169], ["Ga", 0.5, 0.5, 0.5169], ["Ga", 0.6667, 0.8333, 0.5169], ["Ga", 0.5, 0.0, 0.5169], ["Ga", 0.6667, 0.3333, 0.5169], ["Ga", 0.8333, 0.6667, 0.5169], ["Ga", 0.8333, 0.1667, 0.5169], ["N", 0.1667, 0.6667, 0.5024], ["N", 0.3333, 1.0, 0.5024], ["N", 0.1667, 0.1667, 0.5024], ["N", 0.3333, 0.5, 0.5024], ["N", 0.5, 0.8333, 0.5024], ["N", 0.5, 0.3333, 0.5024], ["N", 0.6667, 0.6667, 0.5024], ["N", 0.8333, 1.0, 0.5024], ["N", 0.6667, 0.1667, 0.5024], ["N", 0.8333, 0.5, 0.5024], ["N", 0.0, 0.8333, 0.5024], ["N", 1.0, 0.3333, 0.5024], ["Ga", 0.1667, 0.6667, 0.4582], ["Ga", 0.3333, 1.0, 0.4582], ["Ga", 0.1667, 0.1667, 0.4582], ["Ga", 0.3333, 0.5, 0.4582], ["Ga", 0.5, 0.8333, 0.4582], ["Ga", 0.5, 0.3333, 0.4582], ["Ga", 0.6667, 0.6667, 0.4582], ["Ga", 0.8333, 1.0, 0.4582], ["Ga", 0.6667, 0.1667, 0.4582], ["Ga", 0.8333, 0.5, 0.4582], ["Ga", 0.0, 0.8333, 0.4582], ["Ga", 1.0, 0.3333, 0.4582], ["N", 0.0, 0.5, 0.4437], ["N", 0.1667, 0.8333, 0.4437], ["N", 0.0, 0.0, 0.4437], ["N", 0.1667, 0.3333, 0.4437], ["N", 0.3333, 0.6667, 0.4437], ["N", 0.3333, 0.1667, 0.4437], ["N", 0.5, 0.5, 0.4437], ["N", 0.6667, 0.8333, 0.4437], ["N", 0.5, 0.0, 0.4437], ["N", 0.6667, 0.3333, 0.4437], ["N", 0.8333, 0.6667, 0.4437], ["N", 0.8333, 0.1667, 0.4437], ["Ga", 0.0, 0.5, 0.3995], ["Ga", 0.1667, 0.8333, 0.3995], ["Ga", 0.0, 0.0, 0.3995], ["Ga", 0.1667, 0.3333, 0.3995], ["Ga", 0.3333, 0.6667, 0.3995], ["Ga", 0.3333, 0.1667, 0.3995], ["Ga", 0.5, 0.5, 0.3995], ["Ga", 0.6667, 0.8333, 0.3995], ["Ga", 0.5, 0.0, 0.3995], ["Ga", 0.6667, 0.3333, 0.3995], ["Ga", 0.8333, 0.6667, 0.3995], ["Ga", 0.8333, 0.1667, 0.3995], ["N", 0.1667, 0.6667, 0.385], ["N", 0.3333, 1.0, 0.385], ["N", 0.1667, 0.1667, 0.385], ["N", 0.3333, 0.5, 0.385], ["N", 0.5, 0.8333, 0.385], ["N", 0.5, 0.3333, 0.385], ["N", 0.6667, 0.6667, 0.385], ["N", 0.8333, 1.0, 0.385], ["N", 0.6667, 0.1667, 0.385], ["N", 0.8333, 0.5, 0.385], ["N", 0.0, 0.8333, 0.385], ["N", 1.0, 0.3333, 0.385], ["H", 0.3333, 1.0, 0.3619], ["H", 0.1667, 0.1667, 0.3619], ["H", 0.3333, 0.5, 0.3619], ["H", 0.5, 0.8333, 0.3619], ["H", 0.6667, 0.6667, 0.3619], ["H", 0.6667, 0.1667, 0.3619], ["H", 0.8333, 0.5, 0.3619], ["H", 0.0, 0.8333, 0.3619], ["H", 1.0, 0.3333, 0.3619], ["Ga", 0.997, 0.4983, 0.9991], ["Ga", 0.1641, 0.8355, 0.0035], ["Ga", 0.0004, 0.0019, 0.9996], ["Ga", 0.1629, 0.331, 0.9983], ["Ga", 0.3308, 0.6636, 0.0009], ["Ga", 0.336, 0.1699, 0.9994], ["Ga", 0.4983, 0.5048, 0.9988], ["Ga", 0.6714, 0.84, 0.0013], ["Ga", 0.4965, 0.9977, 0.9992], ["Ga", 0.6644, 0.3355, 0.9985], ["Ga", 0.8301, 0.6663, 0.0023], ["Ga", 0.836, 0.1706, 0.0037], ["N", 0.1645, 0.6665, 0.0146], ["N", 0.3337, 0.0027, 0.0149], ["N", 0.1669, 0.1675, 0.0138], ["N", 0.3298, 0.4974, 0.0141], ["N", 0.4995, 0.8323, 0.0142], ["N", 0.5, 0.3389, 0.0138], ["N", 0.6642, 0.6686, 0.0148], ["N", 0.837, 0.002, 0.0162], ["N", 0.6629, 0.1668, 0.0134], ["N", 0.8313, 0.4996, 0.0143], ["N", 0.997, 0.8348, 0.0155], ["N", 0.0048, 0.3392, 0.0156], ["Ga", 0.166, 0.6657, 0.0587], ["Ga", 0.3341, 0.0013, 0.0588], ["Ga", 0.1667, 0.1671, 0.0581], ["Ga", 0.3327, 0.4989, 0.0583], ["Ga", 0.5, 0.8333, 0.0585], ["Ga", 0.5001, 0.3345, 0.058], ["Ga", 0.6656, 0.6665, 0.0588], ["Ga", 0.8343, 0.9998, 0.0595], ["Ga", 0.6654, 0.1668, 0.0583], ["Ga", 0.8331, 0.4993, 0.0585], ["Ga", 0.9993, 0.8341, 0.0593], ["Ga", 0.0022, 0.3352, 0.059], ["N", 0.0, 0.5, 0.0732], ["N", 0.1667, 0.8333, 0.0732], ["N", 0.0, 0.0, 0.0732], ["N", 0.1667, 0.3333, 0.0732], ["N", 0.3333, 0.6667, 0.0732], ["N", 0.3333, 0.1667, 0.0732], ["N", 0.5, 0.5, 0.0732], ["N", 0.6667, 0.8333, 0.0732], ["N", 0.5, 0.0, 0.0732], ["N", 0.6667, 0.3333, 0.0732], ["N", 0.8333, 0.6667, 0.0732], ["N", 0.8333, 0.1667, 0.0732], ["Ga", 0.0, 0.5, 0.1174], ["Ga", 0.1667, 0.8333, 0.1174], ["Ga", 0.0, 0.0, 0.1174], ["Ga", 0.1667, 0.3333, 0.1174], ["Ga", 0.3333, 0.6667, 0.1174], ["Ga", 0.3333, 0.1667, 0.1174], ["Ga", 0.5, 0.5, 0.1174], ["Ga", 0.6667, 0.8333, 0.1174], ["Ga", 0.5, 0.0, 0.1174], ["Ga", 0.6667, 0.3333, 0.1174], ["Ga", 0.8333, 0.6667, 0.1174], ["Ga", 0.8333, 0.1667, 0.1174], ["N", 0.1667, 0.6667, 0.1319], ["N", 0.3333, 1.0, 0.1319], ["N", 0.1667, 0.1667, 0.1319], ["N", 0.3333, 0.5, 0.1319], ["N", 0.5, 0.8333, 0.1319], ["N", 0.5, 0.3333, 0.1319], ["N", 0.6667, 0.6667, 0.1319], ["N", 0.8333, 1.0, 0.1319], ["N", 0.6667, 0.1667, 0.1319], ["N", 0.8333, 0.5, 0.1319], ["N", 0.0, 0.8333, 0.1319], ["N", 1.0, 0.3333, 0.1319], ["Ga", 0.1667, 0.6667, 0.1762], ["Ga", 0.3333, 1.0, 0.1762], ["Ga", 0.1667, 0.1667, 0.1762], ["Ga", 0.3333, 0.5, 0.1762], ["Ga", 0.5, 0.8333, 0.1762], ["Ga", 0.5, 0.3333, 0.1762], ["Ga", 0.6667, 0.6667, 0.1762], ["Ga", 0.8333, 1.0, 0.1762], ["Ga", 0.6667, 0.1667, 0.1762], ["Ga", 0.8333, 0.5, 0.1762], ["Ga", 0.0, 0.8333, 0.1762], ["Ga", 1.0, 0.3333, 0.1762], ["N", 0.0, 0.5, 0.1906], ["N", 0.1667, 0.8333, 0.1906], ["N", 0.0, 0.0, 0.1906], ["N", 0.1667, 0.3333, 0.1906], ["N", 0.3333, 0.6667, 0.1906], ["N", 0.3333, 0.1667, 0.1906], ["N", 0.5, 0.5, 0.1906], ["N", 0.6667, 0.8333, 0.1906], ["N", 0.5, 0.0, 0.1906], ["N", 0.6667, 0.3333, 0.1906], ["N", 0.8333, 0.6667, 0.1906], ["N", 0.8333, 0.1667, 0.1906], ["Ga", 0.0, 0.5, 0.2349], ["Ga", 0.1667, 0.8333, 0.2349], ["Ga", 0.0, 0.0, 0.2349], ["Ga", 0.1667, 0.3333, 0.2349], ["Ga", 0.3333, 0.6667, 0.2349], ["Ga", 0.3333, 0.1667, 0.2349], ["Ga", 0.5, 0.5, 0.2349], ["Ga", 0.6667, 0.8333, 0.2349], ["Ga", 0.5, 0.0, 0.2349], ["Ga", 0.6667, 0.3333, 0.2349], ["Ga", 0.8333, 0.6667, 0.2349], ["Ga", 0.8333, 0.1667, 0.2349], ["N", 0.1667, 0.6667, 0.2493], ["N", 0.3333, 1.0, 0.2493], ["N", 0.1667, 0.1667, 0.2493], ["N", 0.3333, 0.5, 0.2493], ["N", 0.5, 0.8333, 0.2493], ["N", 0.5, 0.3333, 0.2493], ["N", 0.6667, 0.6667, 0.2493], ["N", 0.8333, 1.0, 0.2493], ["N", 0.6667, 0.1667, 0.2493], ["N", 0.8333, 0.5, 0.2493], ["N", 0.0, 0.8333, 0.2493], ["N", 1.0, 0.3333, 0.2493], ["H", 0.3333, 1.0, 0.2724], ["H", 0.1667, 0.1667, 0.2724], ["H", 0.3333, 0.5, 0.2724], ["H", 0.5, 0.8333, 0.2724], ["H", 0.6667, 0.6667, 0.2724], ["H", 0.6667, 0.1667, 0.2724], ["H", 0.8333, 0.5, 0.2724], ["H", 0.0, 0.8333, 0.2724], ["H", 1.0, 0.3333, 0.2724], ["O", 0.4367, 0.5557, 0.7246], ["O", 0.152, 0.5183, 0.9047], ["Zr", 0.9715, 0.21, 0.8239], ["O", 0.9989, 0.6769, 0.9136], ["Zr", 0.2986, 0.8094, 0.9388], ["O", 0.2224, 0.9673, 0.7302], ["O", 0.7966, 0.0513, 0.8482], ["Ti", 0.4605, 0.4507, 0.757], ["O", 0.9829, 0.4968, 0.6764], ["O", 0.7416, 0.5444, 0.8397], ["Zr", 0.5656, 0.3414, 0.9195], ["O", 0.4022, 0.0102, 0.778], ["O", 0.3352, 0.8268, 0.8941], ["O", 0.1399, 0.3035, 0.676], ["Zr", 0.6496, 0.6396, 0.8181], ["O", 0.9407, 0.1232, 0.7814], ["O", 0.6414, 0.483, 0.7232], ["O", 0.4098, 0.8838, 0.7216], ["O", 0.1846, 0.3286, 0.9559], ["Ti", 0.916, 0.7065, 0.7685], ["Zr", 0.1096, 0.9328, 0.8204], ["O", 0.8652, 0.8213, 0.7937], ["O", 0.9166, 0.3169, 0.8548], ["O", 0.6954, 0.9208, 0.9007], ["Zr", 0.5038, 0.9259, 0.8021], ["O", 0.9624, 0.5637, 0.8634], ["Zr", 0.3103, 0.5678, 0.8125], ["O", 0.0156, 0.9976, 0.9566], ["O", 0.0982, 0.8048, 0.7841], ["Zr", 0.8479, 0.5019, 0.7037], ["O", 0.6986, 0.7516, 0.8605], ["O", 0.1463, 0.8264, 0.9613], ["O", 0.3673, 0.2886, 0.7296], ["O", 0.8279, 0.2133, 0.9098], ["Zr", 0.9063, 0.2677, 0.7539], ["O", 0.6462, 0.3426, 0.9575], ["Zr", 0.537, 0.7974, 0.8681], ["O", 0.2994, 0.1165, 0.8431], ["O", 0.3074, 0.6213, 0.6746], ["Zr", 0.1721, 0.6591, 0.8639], ["O", 0.6455, 0.8165, 0.6756], ["O", 0.4622, 0.3001, 0.7824], ["O", 0.9651, 0.8197, 0.8549], ["Zr", 0.8899, 0.9484, 0.869], ["O", 0.5285, 0.1675, 0.8933], ["Ti", 0.3658, 0.0083, 0.6979], ["O", 0.8, 0.0874, 0.7286], ["Zr", 0.6227, 0.9555, 0.7037], ["O", 0.6695, 0.9797, 0.7808], ["Zr", 0.8609, 0.4411, 0.8254], ["O", 0.3412, 0.7435, 0.7852], ["Zr", 0.2366, 0.7805, 0.7506], ["O", 0.3416, 0.6353, 0.8573], ["O", 0.1816, 0.8777, 0.6764], ["O", 0.4891, 0.1574, 0.7223], ["Zr", 0.9397, 0.4284, 0.9165], ["O", 0.2179, 0.9998, 0.907], ["O", 0.3048, 0.648, 0.9586], ["Ti", 0.9826, 0.7992, 0.9387], ["O", 0.4983, 0.5474, 0.9574], ["O", 0.0086, 0.6942, 0.7304], ["Zr", 0.8447, 0.0527, 0.9325], ["O", 0.8295, 0.6889, 0.9604], ["O", 0.5053, 0.9996, 0.6727], ["O", 0.219, 0.8503, 0.8439], ["O", 0.0063, 0.0961, 0.9025], ["O", 0.8273, 0.1226, 0.675], ["Zr", 0.6488, 0.708, 0.93], ["Zr", 0.0224, 0.8757, 0.7061], ["O", 0.6455, 0.5464, 0.9066], ["O", 0.5328, 0.7547, 0.8203], ["O", 0.8593, 0.812, 0.9097], ["O", 0.1811, 0.3444, 0.8269], ["O", 0.3419, 0.1748, 0.958], ["O", 0.474, 0.6699, 0.908], ["O", 0.063, 0.3055, 0.7266], ["Zr", 0.3074, 0.4913, 0.9275], ["O", 0.5113, 0.4819, 0.6754], ["Ti", 0.3582, 0.1342, 0.7593], ["O", 0.2105, 0.1009, 0.7865], ["Ti", 0.9843, 0.1493, 0.6977], ["O", 0.3483, 0.3386, 0.9099], ["O", 0.005, 0.0075, 0.674], ["Zr", 0.7138, 0.1729, 0.8687], ["O", 0.1866, 0.5938, 0.7362], ["O", 0.6355, 0.821, 0.732], ["O", 0.994, 0.0263, 0.7283], ["O", 0.8404, 0.6862, 0.6794], ["Ti", 0.505, 0.3253, 0.6992], ["Zr", 0.3167, 0.277, 0.8162], ["O", 0.8242, 0.3677, 0.7344], ["O", 0.8475, 0.5464, 0.7863], ["Zr", 0.6413, 0.6634, 0.7074], ["Zr", 0.1973, 0.1525, 0.929], ["O", 0.9735, 0.476, 0.9583], ["O", 0.1326, 0.5681, 0.8231], ["O", 0.0354, 0.064, 0.8361], ["O", 0.8334, 0.7693, 0.7348], ["O", 0.4558, 0.9552, 0.9587], ["O", 0.676, 0.3543, 0.6768], ["O", 0.8772, 0.1763, 0.9647], ["O", 0.761, 0.4106, 0.8979], ["O", 0.6812, 0.2664, 0.8343], ["Zr", 0.8172, 0.9358, 0.76], ["Zr", 0.2399, 0.4912, 0.7076], ["O", 0.611, 0.6043, 0.7739], ["O", 0.5228, 0.9734, 0.8508], ["O", 0.4591, 0.481, 0.8285], ["O", 0.705, 0.8692, 0.9599], ["Zr", 0.3502, 0.0125, 0.8741], ["Zr", 0.8284, 0.6292, 0.88], ["O", 0.3747, 0.1682, 0.6738], ["O", 0.9229, 0.3372, 0.796], ["O", 0.3147, 0.4358, 0.7782]]}, "definitions": "The barrier for holes is the channel's valence edge less the insulator's, and that for electrons is the insulator's conduction edge less the channel's. By our own rule, the glass's valence edge passes over one filled level for every 20 anions, which in oxides usually puts it 0.2 to 0.7 eV under the highest, and with nitrogen can put it further. Its conduction edge passes over up to as many empty levels that are spread over fewer than ten atoms.", "run_times": ["r²SCAN and HSE06 on the channel's crystal (4 atoms): 11 s on 16 vCPUs (Intel Xeon).", "melt, quench and vibrations of the glass with PET-MAD, 6 runs (105 atoms): 2,358 to 2,592 s each on 4 vCPUs (AMD EPYC).", "r²SCAN relaxation of the glass in the DFT code, 6 runs (105 atoms): 241 to 847 s each on 16 vCPUs (AMD EPYC, Intel Xeon).", "levels of the glass in the DFT code, once with HSE06 and twice with dielectric-dependent PBE0, 6 runs (105 atoms): 270 to 961 s each on 16 vCPUs (AMD EPYC, Intel Xeon).", "melt and quench of the insulator on the channel with PET-MAD, 10 runs (282 atoms): 714 to 2,606 s each on 16 vCPUs (AMD EPYC, Intel Xeon).", "r²SCAN relaxation of the stack in the DFT code, 10 runs (372 atoms): 401 to 894 s each on 16 vCPUs (AMD EPYC, Intel Xeon)."]}